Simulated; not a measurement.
{"formula": "Ge2V2O7", "space_group": "C2/c", "property": "effective masses", "method": {"name": "r²SCAN+U without spin–orbit coupling or phonons, as the bare bands' conductivity masses, averaged over each edge's carriers at 300 K", "program": "The DFT code and BoltzTraP2 26.3.1"}, "notes": ["A carrier's mass is the harmonic mean over directions.", "The distance to the next band is the least at one k-point, among the states within 0.1 eV of the edge.", "The moments are held in their order, which a real crystal may have lost at 300 K. Another order, even of nearly the same energy, can halve or double a heavy mass.", "Values are capped at 50 mₑ. A heavier mass is only rough, and the interpolation's noise can make it far too light.", "These masses can depend strongly on the U, and with the same U two codes differed by a quarter in one of our tests. Real carriers in such a crystal may hop as small polarons, which are left out.", "Coordinates of k are in the reciprocal axes of the conventional cell.", "The remaining notes are on the crystal's structure and ground state.", "In our tests on oxides, the gap in r²SCAN with a U missed measured ones by 0.5 eV on average, and was about as often too wide as too narrow.", "r²SCAN+U can choose the wrong magnetic order, or give one to a crystal that really has none."], "caution": "Some of these results are doubtful; see the notes after them.", "structure": {"cell": {"a": 7.238, "b": 8.256, "c": 9.985, "beta": 110.05}, "sites": [["Ge", "8f", 0.1966, -0.0024, 0.2058], ["V", "8f", 0.0529, 0.3268, 0.9795], ["O", "4e", 0, 0.0752, 0.25], ["O", "8f", 0.099, 0.4776, 0.1354], ["O", "8f", 0.1482, 0.1833, 0.6152], ["O", "8f", 0.245, 0.1518, 0.099]], "relaxed_in": "r²SCAN+U (U = 1 eV on V)", "starting_structure": "a calculated one from the Materials Project"}, "values": {"electron_mass_mₑ": 8.5, "electron_masses_by_direction_mₑ": {"along b": 5.5, "at 23° from the normal to the ab plane": 6.7, "at 23° from a": 44}, "electron_density_of_states_mass_mₑ": 12, "effective_density_of_conduction_states_at_300_K_per_cm3": 1.1e+21, "conduction_bottom_at": "zone-boundary point k = (0.5, 0.5, −0.5)", "distance_to_the_next_conduction_band_of_its_spin_eV": 0.0, "hole_mass_mₑ": 34, "hole_masses_by_direction_mₑ": {"along b": 16, "at 23° from the normal to the ab plane": 45, "at 23° from a": "over 50"}, "hole_density_of_states_mass_mₑ": 25, "effective_density_of_valence_states_at_300_K_per_cm3": 3.1e+21, "valence_top_at": "zone-boundary point k = (0.5, 0.5, −0.5)", "distance_to_the_next_valence_band_of_its_spin_eV": 0.0}, "ground_state": {"method": "r²SCAN+U", "program": "dft", "energy_above_hull_meV_per_atom": 58, "magnetic_order": "antiferromagnetic"}, "notes_on_the_results": {"notes": ["Holes, whose edge lies at the zone-boundary point k = (0.5, 0.5, −0.5): 16.4 mₑ along b, 44.8 at 23° from the normal to the ab plane and 210 at 23° from a, with a harmonic mean of 34.1. Their density-of-states mass, with all bands and valleys, is 24.6 mₑ. At the edge's own wavevector, the next band of its spin lies 0.09 eV lower. Among the states within 0.1 eV of the edge, that vertical distance falls to zero.", "The gap of these bands, 1.96 eV, is well under HSE06's, 3.47, but HSE06 can overstate the gaps of such compounds, so either may be the nearer."], "on_the_method": {"known_error": "We have no test on magnets or on bands as narrow as its electrons' and holes', whose masses depend strongly on the functional and the U, and whose real carriers often hop as small polarons."}}, "run_times": {"this_property": ["r²SCAN+U single point with band energies, 5 runs (22 atoms, 144 k-points, spin-polarised): from 29 s (bands at 23 k-points) to 94 s (bands at 320 k-points) on 16 vCPUs (AMD EPYC), summing to 5.8 min.", "BoltzTraP2, band interpolation and Boltzmann transport (22 atoms, 12 bands, 329 irreducible k-points): 8 s on 4 vCPUs (AMD EPYC).", "Together these used 93 vCPU-minutes."]}}